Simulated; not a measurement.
{"formula": "Ba4Y2Cu5FeO14", "space_group": "Cmmm", "property": "orbital make-up of the electronic states", "method": {"name": "r²SCAN+U (U = 3 eV on Cu and 2.5 eV on Fe), with Löwdin's projections of the states", "program": "our DFT code", "known_error": "In our tests on eleven compounds of Cr to Ni, VASP's U, which acts on other orbitals than our DFT code's, gave the d states 1 to 9 points more of the valence edge, in one made the lowest empty state another band's, and moved the d states' centre up by up to 0.4 eV and the anion's p down by up to 0.6 in the five where those were compared, while another choice of orbitals often changes a share by 10 to 60% of itself."}, "notes": ["Our DFT code projects the states on free atoms' orbitals, made orthogonal by Löwdin's method, and our own script averages over energy, so counts and shares are approximate.", "A shell's centre is the mean energy of the middle 80% of its filled states, over all its element's atoms, and its marks are the means around their 10% and 90% points. Its count includes its share of the bonds, so a formally empty shell has one too.", "What a shell has below the lowest energy that is counted, as in the 2s bands of N, O and F, is left out, so its count can be short.", "Energies are from the Fermi level, and states are counted down to −12 eV, or −17 for Ba 5p. A shell may have gaps between its marks, so its centre is a mean and needn't be a level. Weight in a distant band can pull a mark far out, and the centre too.", "The U lowers the filled states of the shell that it acts on and raises the empty ones, so these figures depend on its size.", "Densities of states are of both spins, and are converged to about 5%, except beside narrow peaks and in dips. Those at the Fermi level are averaged over about 0.1 eV, so beside a steep edge they take in its tail.", "The rest of the states lies in shells that aren't named, such as most elements' outer s, or in no orbital, as between the atoms. Most metals' empty p shells aren't projected on, so their neighbours' counts and shares take in part of that weight.", "The empty d shell of Ba is projected on for the shares, and not for the counts.", "The d shells of Ba and Y are wide enough to take in part of the neighbours' states, so their weight in the filled states and at the Fermi level can be too high.", "These states are calculated without spin–orbit coupling, which would split Ba 5p.", "The remaining notes are on the crystal's structure and ground state.", "r²SCAN+U can choose the wrong magnetic order, or give one to a crystal that really has none."], "caution": "The crystal's structure or ground state is in some doubt; see the notes after the results.", "structure": {"cell": {"a": 7.733, "b": 23.453, "c": 3.841}, "sites": [["Ba", "8p", 0.2486, 0.4067, 0], ["Y", "4e", 0.25, 0.25, 0], ["Cu", "2c", 0.5, 0, 0.5], ["Cu", "4j", 0, 0.1792, 0.5], ["Cu", "4j", 0, 0.3213, 0.5], ["Fe", "2d", 0, 0, 0.5], ["O", "4h", 0.2482, 0, 0.5], ["O", "4i", 0, 0.1893, 0], ["O", "4i", 0, 0.3108, 0], ["O", "4j", 0, 0.0778, 0.5], ["O", "4j", 0, 0.4209, 0.5], ["O", "8q", 0.25, 0.1894, 0.5]], "relaxed_in": "r²SCAN+U (U = 3 eV on Cu and 2.5 eV on Fe)", "starting_structure": "a calculated one from the Alexandria database"}, "values": {"filled_shells": {"Ba 5p": {"electrons_per_atom": 5.9, "centre_eV": -10.81, "lower_mark_eV": -11.2, "upper_mark_eV": -9.5}, "Y 4d": {"electrons_per_atom": 1.2, "centre_eV": -3.21, "lower_mark_eV": -5.6, "upper_mark_eV": -1.4}, "Cu 3d": {"electrons_per_atom": 9.2, "centre_eV": -3.81, "lower_mark_eV": -5.4, "upper_mark_eV": -1.5}, "Fe 3d": {"electrons_per_atom": 6.0, "centre_eV": -3.65, "lower_mark_eV": -5.6, "upper_mark_eV": -0.8}, "O 2p": {"electrons_per_atom": 5.2, "centre_eV": -2.36, "lower_mark_eV": -5.2, "upper_mark_eV": -0.7}}, "states_at_the_fermi_level_per_eV_per_atom": 0.17, "mean_states_per_eV_per_atom_in_ranges_from_the_fermi_level": {"−1.5 to 0 eV": 0.89, "−0.3 to 0 eV": 0.37, "0 to 0.3 eV": 0.065, "0 to 1.5 eV": 0.063}, "shares_at_the_fermi_level_percent": {"O 2p": 76, "Cu 3d": 16, "Fe 3d": 2, "Ba 5d": 1, "the rest": 5}, "states_at_the_fermi_level_per_eV_per_atom_of_its_element": {"Ba 5d": 0.013, "Y 4d": 0.007, "Cu 3d": 0.14, "Fe 3d": 0.089, "O 2p": 0.24}}, "ground_state": {"method": "r²SCAN+U", "program": "our DFT code", "energy_above_hull_meV_per_atom": 31, "magnetic_order": "antiferromagnetic"}, "notes_on_the_results": {"notes": ["Within 1.5 eV of the Fermi level the density of states, per eV and atom and averaged over about 0.1 eV, is highest (1.54) at −1.05 eV. It stays above half of that from −2.12 to −0.58 eV, which reaches beyond those 1.5 eV. Within 1.5 eV of the Fermi level it is lowest (0.026) at +0.40 eV.", "The remaining notes are on the crystal's structure and ground state.", "The electrons with a U may settle in several states, and this is the lowest that a search found in this cell.", "The crystal comes out as a metal with its U, which suits insulators: a U favours moments, and an order of charges or orbitals that would open a gap can be missed."]}, "run_times": {"this_property": ["Our DFT code, r²SCAN+U single point with density of states, 2 runs (52 atoms, 5×5×5 k-mesh, 9×9×9 k-mesh for the density of states, spin-polarised): 7.9 to 8.5 min each on 16 vCPUs (AMD EPYC).", "Our DFT code, r²SCAN+U single point with density of states, 2 runs (52 atoms, 448 k-points, 9×9×9 k-mesh for the density of states, spin-polarised): 11 to 15 min each on 32 vCPUs (AMD EPYC).", "Together these used 18 vCPU-hours.", "Of these, the runs added for the analysis of the shells (methods run: r²SCAN+U) used 8.0 vCPU-hours.", "Of these, the runs added for the analysis of the Fermi level (methods run: r²SCAN+U) used 10 vCPU-hours.", "A calculation may also rest on runs that weren't added for it."]}}